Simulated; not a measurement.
{"formula": "HfCu2P2", "space_group": "P-3m1", "property": "plasma frequency and Fermi velocity", "method": {"name": "r²SCAN", "program": "The DFT code and BoltzTraP2 26.3.1", "known_error": "In our tests on 28 metals, its plasma frequencies missed the measured ones by 13% in the median and were mostly too high, most of all in the magnets Fe and FeSn, at 1.7 and 2.6 times the measured."}, "notes": ["BoltzTraP2 interpolated the bands from 806 irreducible k-points. The sums over the Fermi surface are at 300 K, without spin–orbit coupling. The plasma frequency is Drude's, unscreened. All electrons are taken to have one mean free path λ, which isn't calculated. Correlations that make electrons heavier are left out."], "structure": {"cell": {"a": 3.782, "c": 6.135}, "sites": [["Hf", "1a", 0, 0, 0], ["Cu", "2d", "1/3", "2/3", 0.3646], ["P", "2d", "1/3", "2/3", 0.7527]], "relaxed_in": "r²SCAN", "starting_structure": "a calculated one from the Materials Project"}, "values": {"plasma_frequency_eV": 2.6, "rms_fermi_velocity_1e5_m_per_s": 6.3, "resistivity_times_mean_free_path_1e-16_ohm_m2": 47.2, "lowest_plasma_frequency_eV": 2.43, "highest_plasma_frequency_eV": 2.91, "resistivity_times_mean_free_path_along_best_axis_1e-16_ohm_m2": 37.3, "resistivity_times_mean_free_path_along_worst_axis_1e-16_ohm_m2": 54.4}, "ground_state": {"method": "r²SCAN", "program": "dft", "energy_above_hull_meV_per_atom": 0, "magnetic_order": "none"}, "notes_on_the_results": {"notes": ["The plasma frequency is 2.43 eV in the ab plane and 2.91 along c, with a root mean square of 2.60.", "The resistivity times λ is 54.4 × 10⁻¹⁶ Ω m² in the ab plane and 37.3 along c, with a harmonic mean of 47.2."]}, "run_times": {"this_property": ["r²SCAN single point with band energies, 4 runs (5 atoms, 756 k-points): from 11 s (bands at 127 k-points) to 20 s (bands at 320 k-points) on 4 vCPUs, summing to 57 s.", "r²SCAN single point with band energies (5 atoms, 756 k-points, bands at 806 k-points): 9 s on 16 vCPUs (AMD EPYC).", "BoltzTraP2, band interpolation and Boltzmann transport, 3 runs (5 atoms, 4 bands): from 6 s (127 irreducible k-points) to 10 s (806 irreducible k-points) on 4 vCPUs (AMD EPYC), summing to 22 s.", "Together these used 7.7 vCPU-minutes."]}}